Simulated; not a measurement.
{"film": "amorphous Sn–Zn oxide (Sn:Zn = 1:2)", "atoms_in_a_cell": {"Sn": 22, "Zn": 44, "O": 88}, "method": "Plane-wave PAW calculations in our DFT code, on periodic amorphous cells of 52 to 72 metal atoms, which a learned potential quenched and r²SCAN relaxed. The other methods are single points there, and the nuclei are at rest. DD-PBE0 has 1/ε∞ of exact exchange, and HISS is a double range-separated hybrid. DD-RSH-CAM has Thomas and Fermi's range here, counting any filled outer d shells, which isn't fitted to ε(q) as the published method's is. In the gaps that share is 0.269 and that range 1.29 Å⁻¹, while for ε∞ DD-PBE0's share is 1.11 over r²SCAN's ε∞ of the cell. The structures are from the one k-point (¼, ¼, ¼), and the levels and masses from a 2×2×2 mesh that includes Γ. Permittivities are by perturbation theory, with the field on a shifted 2×2×2 mesh in r²SCAN, and at that one k-point in DD-PBE0, which lowered a hybrid's ε∞ by 1% in a cell of InGaZnO₄. The middle of the smooth cutoff is at 540 eV, or 510 in the hybrids and 570 in TASK, and the ageing's trials were at 330.", "film's_making": "The film is modelled by 6 cubic and periodic cells of 154 atoms, with no surface and no hydrogen of their own. They're fully oxidised (Sn at +4, Zn at +2), so no cation dopes them, and they have no carriers. A learned potential cooled each from a melt, at 30 K/ps from 1,900 to 700 K, at no pressure. Its cations began mixed at random, and cells so small can't show whether they would separate. 1 more of this film's cells was dropped for beginning to crystallise. r²SCAN relaxed the cells to zero pressure, though a cube keeps a shear stress, mostly of 1 to 2 GPa, and aged them: it put a vacancy (neutral, and +2) or a proton at each O, or a hydride beside each metal atom, relaxed, undid that and relaxed again, and kept forms that were over 0.04 eV lower with no O–O or metal–metal bond. A wider search can still find lower ones. A sputtered or ALD film isn't made so, and its structure may differ.", "definitions": "The gap is from the highest filled level to the lowest empty one. The former is a localised tail state, so it isn't a Tauc gap. An edge's zero is the electrostatic potential within 0.5 Å of the O nuclei, less the free atom's, as a mean. It depends on the PAW datasets, so only changes between films in one method mean anything. Those aren't band offsets, since the zero moves with O's neighbours, as a core level does. The mass is the mean of three at the conduction band's minimum, with no carriers. The ions' part is harmonic and at fixed strain, and one soft mode can raise it greatly, so a film's is its cells' median. A metal atom is bonded to each O within 2.6 Å for Sn and 2.5 Å for Zn. The number of atoms that a state is spread over is the inverse of the sum of their shares' squares. Bragg strength is the mean of the three largest |⟨exp(ik·r)⟩|², and crystal-like atoms are counted by Steinhardt's q₆, each for the more ordered of the cations and the anions. A cell that passed 0.35 or 25% was dropped.", "known_errors": "The following tests are of the same methods in amorphous In–Ga–Zn oxides, and not in this film. In one cell of InGaZnO₄, Γ alone gave gaps within 0.05 eV (1.1%) of this mesh's in r²SCAN, TASK, HSE06, PBE0, DD-RSH-CAM and G₀W₀, and finer meshes raised r²SCAN's ε∞ by 0.4%. G₀W₀'s gap there, at Γ, was 21% wider from HSE06 than from r²SCAN. Before any ageing, eight cells of InGaZnO₄ that were three times as large had mean gaps at Γ 11 ± 4% narrower in r²SCAN and 7 ± 2% in HSE06 than eight of 168 atoms (with standard errors). So the gap isn't converged in size, probably since a larger cell holds a deeper tail state. In r²SCAN those cells were 1.3 ± 0.8% denser, and their mean bonds 0.1 to 0.2% longer. For ten cells drawn at random across the films, r²SCAN in VASP (at 600 eV, with its own PAW datasets) gave gaps at Γ 1.2 to 2.7% narrower than our DFT code's, and pressures of 0.8 to 1.1 GPa, which our DFT code's stiffnesses turn into 0.8 to 1.2% more volume. With harder datasets, at 750 eV and Γ alone, one of them had −0.6 GPa.", "lab_check": "Measured amorphous oxides with Sn, Si or Mg were compared with the nearest of our films, or with a mean of two. Films with W, Al, Hf or any other added cation weren't checked, nor were any masses, edges or permittivities. Four densities, of In–Si and In–Sn oxides, were 7.2% off in r²SCAN (root mean square), and their changes by 60% of the measured ones, which misses our bars of 5 and 50%. In–Si's three were 5 to 9% too high and In–Sn's 4% too low, but they were measured in different ways. With no bar set, ours were 16 and 21% denser than an ALD Sn–Zn oxide and SnO₂ from solution. The peaks of nine In–O, Sn–O and Zn–O bond lengths were 0.8% off (root mean square), within our bar of 2%. Against six measured gaps of oxides with Sn or Mg, HSE06's were 17 to 45% too narrow (31% on average), which misses our bar of 15%, r²SCAN's 63% and TASK's 36%, while DD-RSH-CAM's were on average 18% too wide. HISS's and DD-PBE0's were 12 and 15% off, either way (root mean squares). No method gave the changes from film to film better than guessing none, though the papers' ways of reading a gap differ by about as much as their films do. A measured gap is an extrapolated onset, which leaves out the tail states that set these.", "cell": 1, "structure_in_r²SCAN": {"cube's_side_Å": 12.3566, "positions_Å": ["Sn 2.846 10.082 5.841", "Sn 4.140 7.286 12.107", "Sn 10.744 7.084 3.106", "Sn 1.532 3.485 2.988", "Sn 2.191 4.430 6.652", "Sn 5.481 3.833 5.679", "Sn 8.392 9.365 3.002", "Sn 9.497 8.297 5.921", "Sn 2.489 6.640 4.339", "Sn 2.979 12.100 3.150", "Sn 9.047 0.854 2.033", "Sn 0.514 11.958 1.194", "Sn 7.303 3.358 9.002", "Sn 8.759 2.569 5.611", "Sn 6.965 0.361 7.425", "Sn 7.693 6.388 0.982", "Sn 10.819 3.162 10.168", "Sn 11.685 0.827 4.046", "Sn 4.640 4.037 11.947", "Sn 0.371 5.487 8.962", "Sn 11.415 10.762 10.320", "Sn 7.209 6.510 7.337", "Zn 10.063 4.714 7.302", "Zn 2.260 2.752 9.616", "Zn 11.106 8.305 8.732", "Zn 6.424 9.585 0.623", "Zn 1.001 4.385 11.749", "Zn 11.271 9.178 0.915", "Zn 4.853 5.576 2.793", "Zn 11.924 2.368 7.044", "Zn 7.251 3.527 2.585", "Zn 5.005 0.512 5.354", "Zn 4.372 2.236 7.737", "Zn 10.657 5.812 0.250", "Zn 10.094 0.405 8.443", "Zn 0.669 0.898 10.802", "Zn 12.035 4.587 5.242", "Zn 3.834 6.449 8.967", "Zn 9.303 6.265 9.850", "Zn 6.374 11.709 2.648", "Zn 3.300 9.486 9.267", "Zn 7.785 5.815 4.132", "Zn 8.861 8.657 11.487", "Zn 1.256 7.939 11.032", "Zn 6.361 5.828 10.540", "Zn 4.073 10.958 12.309", "Zn 9.066 11.774 5.082", "Zn 11.985 11.164 6.696", "Zn 10.203 4.009 2.879", "Zn 2.178 1.515 5.846", "Zn 8.641 11.580 11.444", "Zn 4.790 2.267 2.774", "Zn 3.463 12.126 8.937", "Zn 6.364 1.048 0.495", "Zn 11.974 9.872 3.957", "Zn 0.554 7.857 6.237", "Zn 2.120 9.026 1.990", "Zn 4.840 9.017 3.626", "Zn 2.842 1.713 0.470", "Zn 11.498 2.395 0.668", "Zn 8.445 3.104 12.255", "Zn 4.554 7.388 6.111", "Zn 1.124 6.384 1.513", "Zn 6.579 9.955 6.242", "Zn 8.727 9.826 8.552", "Zn 6.156 10.631 9.942", "O 6.620 11.815 5.649", "O 2.821 3.337 11.476", "O 4.917 0.430 7.756", "O 5.529 3.841 3.602", "O 4.810 9.424 5.651", "O 4.289 5.534 0.902", "O 10.591 3.384 5.831", "O 3.110 10.055 3.432", "O 9.526 11.370 9.703", "O 2.201 7.682 0.443", "O 5.599 3.709 7.809", "O 0.426 11.431 11.600", "O 0.236 0.963 5.919", "O 3.189 7.955 10.255", "O 11.650 7.225 1.199", "O 12.283 7.118 7.895", "O 6.283 7.097 11.963", "O 2.475 2.646 7.661", "O 7.559 5.601 9.087", "O 6.796 2.171 5.754", "O 2.721 11.902 1.093", "O 6.615 5.566 5.689", "O 4.515 9.075 0.569", "O 11.202 1.441 11.139", "O 7.056 10.809 8.234", "O 9.469 5.837 1.969", "O 5.768 11.595 0.710", "O 11.876 11.716 8.554", "O 11.493 5.305 3.573", "O 0.423 10.045 1.855", "O 1.293 7.600 3.101", "O 0.988 4.475 1.319", "O 4.871 0.354 3.336", "O 4.142 2.266 5.627", "O 8.399 3.699 7.328", "O 0.817 9.938 5.684", "O 10.256 10.082 11.924", "O 4.380 7.176 3.985", "O 2.903 10.540 7.812", "O 10.415 9.120 2.719", "O 0.892 1.492 0.521", "O 11.181 4.104 11.971", "O 7.241 4.346 0.800", "O 9.689 2.717 1.471", "O 2.406 0.883 10.051", "O 7.141 1.571 2.343", "O 9.318 8.224 9.564", "O 11.322 7.993 4.955", "O 3.027 12.094 5.264", "O 4.833 2.294 0.662", "O 2.826 1.981 2.610", "O 1.142 5.917 5.595", "O 6.152 3.756 10.669", "O 2.608 8.014 5.964", "O 10.675 5.077 9.164", "O 2.349 5.421 8.415", "O 4.367 5.729 10.701", "O 7.400 10.050 11.257", "O 9.239 6.437 6.808", "O 0.198 4.246 7.283", "O 12.348 9.034 10.076", "O 11.032 0.229 2.001", "O 8.315 0.831 0.052", "O 8.818 3.413 10.416", "O 10.325 9.519 7.299", "O 12.034 2.611 3.109", "O 0.637 6.136 10.839", "O 8.370 11.412 2.636", "O 7.605 8.418 6.880", "O 8.946 0.619 6.727", "O 3.885 5.185 5.899", "O 0.518 3.594 9.924", "O 4.319 10.865 10.325", "O 8.532 3.951 4.038", "O 8.856 7.460 4.092", "O 6.656 6.360 2.663", "O 11.049 11.407 4.841", "O 7.315 1.374 9.064", "O 9.570 1.243 4.120", "O 5.307 7.068 7.859", "O 1.476 3.296 5.045", "O 6.395 9.713 2.867", "O 0.988 12.298 3.208", "O 2.810 5.028 3.213", "O 8.114 8.487 1.168", "O 8.568 9.905 4.966", "O 10.678 2.197 8.443", "O 9.039 6.586 11.747"], "greatest_shear_stress_from_being_held_cubic_GPa": 2.3}, "network_in_r²SCAN": {"percent_of_atoms_by_their_number_of_bonds": {"Sn": {"5": 18, "6": 82}, "Zn": {"3": 5, "4": 57, "5": 36, "6": 2}, "O": {"2": 1, "3": 35, "4": 62, "5": 1}}, "bonds'_quartiles_Å": {"Sn–O": [2.022, 2.077, 2.11], "Zn–O": [1.956, 2.008, 2.083]}, "percent_of_linked_polyhedra_that_share": {"a corner": 77, "an edge": 23, "a face": 1}, "radius_of_a_cell's_widest_void_to_the_nuclei_Å": 2.6, "Bragg_strength": 0.25, "percent_of_crystal-like_atoms": 8, "mean_Bader_charges_e": {"Sn": 2.53, "Zn": 1.32, "O": -1.29}}, "edge_states_in_HSE06": {"highest_filled": {"atoms_that_it_is_spread_over": 14, "percent_on": {"Sn": 1, "Zn": 14, "O": 85}}, "lowest_empty": {"atoms_that_it_is_spread_over": 141, "percent_on": {"Sn": 20, "Zn": 29, "O": 50}}}, "warnings_on_these_values": ["permittivities: soft_polar_mode", "DD-PBE0's ε∞: coarse_field_mesh"], "values": {"gap, in eV": {"r²SCAN": 1.37, "TASK": 2.28, "HSE06": 2.49, "HISS": 3.44, "DD-PBE0": 3.38, "DD-RSH-CAM": 4.2}, "valence edge against a reference at the O atoms, in eV": {"r²SCAN": -10.14, "TASK": -10.64, "HSE06": -10.97, "HISS": -12.0, "DD-PBE0": -11.52, "DD-RSH-CAM": -12.35}, "conduction edge against a reference at the O atoms, in eV": {"r²SCAN": -8.76, "TASK": -8.36, "HSE06": -8.48, "HISS": -8.56, "DD-PBE0": -8.14, "DD-RSH-CAM": -8.15}, "electron's effective mass, in m₀": {"r²SCAN": 0.227, "TASK": 0.278, "HSE06": 0.251}, "optical permittivity ε∞": {"r²SCAN": 4.22, "DD-PBE0": 3.75}, "ions' part of the static permittivity": {"r²SCAN": 10.7}, "density, in g/cm³": {"r²SCAN": 6.07}, "mean Sn–O bond, in Å": {"r²SCAN": 2.083}, "mean Zn–O bond, in Å": {"r²SCAN": 2.035}, "mean number of bonds of Sn": {"r²SCAN": 5.82}, "mean number of bonds of Zn": {"r²SCAN": 4.36}, "mean number of bonds of O": {"r²SCAN": 3.64}}, "ageing_in_r²SCAN": {"trials": 618, "distinct_lower_forms_found,_summed_over_their_rounds": 5, "lower_forms_taken": 2, "each_cell's_fall_in_energy_eV": [0.21], "like_trials_afterwards_at_random_sites": 24, "falls_of_over_0.04_eV_in_those": []}, "note_on_the_runs": "A run of the ageing, or of its test, holds up to about 50 relaxations, of which only the longest gives the steps and atoms below. A figure in a warning there is one run's.", "run_times": ["anneals by molecular dynamics, and relaxations with a learned potential, and not DFT, 3 runs (154 atoms): 71 to 653 s each on one shared H100.", "r²SCAN relaxation of the atoms and the volume, in our DFT code, 3 runs (154 atoms): 100 to 195 s each on 16 vCPUs (Intel Xeon).", "rough r²SCAN relaxations that age the cell, in our DFT code, 207 runs (153 to 155 atoms): 84 to 2,109 s each on 8 vCPUs (AMD EPYC, Intel Xeon).", "r²SCAN relaxations of the ageing's lower forms, in our DFT code, 2 runs (154 atoms): 187 to 297 s each on 16 vCPUs (Intel Xeon).", "permittivities by perturbation theory, in r²SCAN and then DD-PBE0, in our DFT code (154 atoms): 70 s on one H100.", "single points in r²SCAN, TASK, HSE06, HISS, DD-PBE0, DD-RSH-CAM, with the search for lower states, in our DFT code (154 atoms): 166 s on one H100.", "effective masses by perturbation theory, in r²SCAN, TASK and HSE06, in our DFT code (154 atoms): 21 s on one H100.", "r²SCAN relaxations that test the cell's ageing, in our DFT code (153 atoms): 1,311 s on 16 vCPUs (AMD EPYC)."]}